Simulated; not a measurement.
{"material": "amorphous SiO₂/largely crystalline HfO₂ with an oxide layer of 75% Sm and 25% Rb", "family": "dipole layers between amorphous silica and largely crystalline hafnia", "design": {"dopant": "Rb", "codopant": "Sm", "share": 75}, "added_cations_1e14_per_cm2": {"Rb": 1.81, "Sm": 5.44}, "method": "Learned potentials made this structure. NEP89 quenched the two films, and PET-MAD relaxed them, and then, with every mass set to 25 u, melted the middle of the stack at 5000 K, held it at 3200 K for 4.5 ps, cooled it to 1400 K in 9 ps and then to 100 K, and relaxed it. r²SCAN in our DFT code at 500 eV (PAW, Γ point, dipole correction) then relaxed it for up to 12 steps, towards 0.12 eV/Å. Atoms tagged 0 stayed where the potentials put them, and those tagged 2 moved as one body. The undoped stacks' and crystalline oxides' values were calculated beforehand in our DFT code, with the same PAW files. A threshold shift is the vacuum step of a blank, which is the same stack with a layer of HfO₂, less this stack's. The learned potential is poor for open 4f shells, so it melted Y in place of Sm, and only the DFT relaxation tells the two apart. There Sm is trivalent, with its 4f electrons held in the core, so their levels are left out of the gap.", "check_against_measurements": "This method missed its check: for six elements, differences between mean shifts were 0.32 V off, where 0.25 was allowed and predicting no change gives 0.44. That supports a large change's direction, and not its size. The other quantities are unchecked. No measured shift was compared for Rb. No measured shift was compared for Sm.", "limits": "There is no silicon channel, gate metal or fixed charge, and the layer was put at the interface by hand. The potentials have no explicit long-range electrostatics. PET-MAD's energies favour large dipoles more than r²SCAN's do, so it probably exaggerates differences between layers. The slab's free faces can set its gap. The melt's height is fixed by an assumed volume for each oxide, which the added thickness mostly repeats.", "note": "This is one small glass. Its step scatters from glass to glass by 0.6 to 1.2 V, depending on the layer, so only the mean of many is a prediction. A state's shares are as our DFT code divides it among the atoms, and another division would give other shares.", "caution": "Some of these results are doubtful; see the notes after them.", "zero_of_the_shifts": "The blank only adds HfO₂ to HfO₂, which should shift nothing, yet its vacuum step lies 0.26 ± 0.05 V from that of the stack with no layer, for an unknown cause. So the zero of these shifts is unsure by about that much, and those from the blank were mostly more negative than the measured ones.", "threshold_shift_of_all_cells_V": {"mean": -0.799, "standard_error": 0.088, "cells": 126, "mean_from_the_stack_with_no_layer": -0.53}, "r2SCAN": {"vacuum_step_hafnia_less_silica_eV": -1.275, "slab_gap_eV": 3.987, "highest_filled_state_shares": {"Si": 0.02, "O": 0.96, "Hf": 0.0, "Rb": 0.0, "Sm": 0.01}, "lowest_empty_state_shares": {"Si": 0.0, "O": 0.41, "Hf": 0.58, "Rb": 0.0, "Sm": 0.01}, "threshold_shift_V": -0.118, "largest_force_left_eV_per_angstrom": 0.211, "dopants": {"Rb": {"effective_coordination_number": 6.76, "oxygen_bond_angstrom": 2.984, "share_of_its_oxygens_on_Si": 0.62, "share_of_its_oxygens_on_Hf": 0.38}, "Sm": {"effective_coordination_number": 4.73, "oxygen_bond_angstrom": 2.3, "share_of_its_oxygens_on_Si": 0.35, "share_of_its_oxygens_on_Hf": 0.61}}, "Si_O_Si_bridges": 44, "oxygens_on_one_Si": 8, "O_O_bonds": 0}, "structure_from_the_learned_potentials": {"cell_angstrom": [10.5, 10.5, 29.0], "elements": "Si O O O O O O O O O Si Si O Si O O O O O Si O O Si Si Si O O Si O O O O O Si Si Si Si O O O Si O Si O O Si O Si O O O O O O O Si Si O O Si O Si Si O O Si O O O O O Si Hf Hf O Hf Hf O O O Hf O Hf O O O O O O O O O O O Hf Hf O O O O O O O O O O O Hf O O O Hf O Hf Hf O Hf O O Hf O Hf Hf O O Hf O O Hf O O Hf Hf O Hf O O O Hf O Hf O O Hf O Rb O Sm O Sm O Sm O Sm Sm Sm O O O O O Rb", "tags": "010010000000111110100001100110100011110101010110101010110010011000011110111212122212222222211122112221121221121212111212122211122111212111121221111111111111111111", "positions_angstrom": [[1.001, 0.464, 6.227], [0.615, 9.024, 9.884], [0.733, 9.462, 5.601], [10.414, 1.648, 5.886], [2.532, 8.739, 11.668], [9.079, 9.995, 8.564], [3.467, 5.588, 7.44], [7.79, 6.24, 5.239], [2.524, 7.428, 5.614], [0.857, 7.606, 7.552], [3.625, 1.691, 6.691], [9.263, 5.832, 5.822], [2.165, 0.796, 11.176], [3.337, 10.176, 11.524], [6.29, 1.743, 12.445], [0.155, 3.955, 14.504], [7.344, 6.661, 11.465], [1.061, 4.887, 7.789], [0.25, 9.873, 12.296], [0.24, 6.236, 8.182], [2.949, 3.075, 7.178], [9.174, 3.035, 7.919], [0.988, 7.881, 5.95], [7.708, 5.16, 11.092], [2.848, 4.589, 11.342], [4.939, 6.402, 5.291], [7.831, 2.153, 5.861], [0.618, 0.867, 11.634], [0.044, 6.231, 9.763], [4.55, 7.909, 7.371], [5.184, 2.101, 10.055], [6.599, 3.22, 7.919], [0.977, 0.293, 7.833], [2.572, 4.368, 8.052], [0.228, 2.34, 14.312], [0.054, 10.343, 9.088], [0.038, 5.781, 11.306], [7.39, 9.059, 10.435], [10.41, 6.859, 5.229], [5.588, 8.308, 12.279], [3.802, 6.824, 6.406], [7.77, 2.373, 10.167], [9.294, 2.764, 6.295], [7.975, 4.873, 9.515], [5.089, 1.95, 6.023], [6.368, 7.867, 10.982], [2.885, 4.329, 9.688], [7.906, 3.385, 8.896], [6.508, 4.144, 11.519], [3.947, 0.714, 7.924], [3.868, 0.121, 12.946], [9.305, 6.053, 7.446], [10.345, 1.008, 10.216], [6.349, 5.993, 7.401], [1.187, 4.722, 11.682], [6.41, 2.54, 11.081], [7.565, 9.588, 8.895], [6.233, 4.165, 5.464], [0.339, 7.239, 12.024], [6.339, 5.727, 5.794], [6.504, 0.295, 8.669], [4.994, 0.708, 9.198], [0.931, 8.634, 11.43], [2.498, 0.951, 5.779], [7.126, 8.416, 7.876], [6.422, 2.822, 6.332], [9.533, 4.225, 5.57], [9.18, 5.046, 11.807], [5.582, 7.275, 9.685], [3.344, 5.883, 12.174], [4.377, 10.14, 10.268], [5.906, 7.376, 8.106], [1.857, 10.321, 18.962], [9.082, 8.376, 19.654], [6.833, 1.027, 17.129], [9.032, 7.023, 23.342], [5.655, 5.38, 19.336], [2.028, 8.277, 21.758], [4.336, 6.969, 19.587], [2.031, 0.303, 21.952], [3.781, 9.689, 22.241], [5.53, 8.277, 21.76], [6.337, 1.717, 18.963], [0.284, 5.873, 23.765], [3.781, 3.066, 23.712], [9.031, 5.551, 21.956], [0.281, 8.313, 23.714], [5.529, 3.027, 21.756], [7.277, 3.065, 23.712], [7.28, 8.316, 23.717], [3.782, 0.626, 23.766], [1.962, 5.744, 18.588], [8.915, 8.612, 17.632], [2.293, 1.831, 18.953], [3.781, 4.438, 22.241], [0.281, 9.688, 22.244], [8.922, 5.892, 16.916], [8.298, 1.588, 19.382], [0.282, 3.065, 23.71], [7.28, 0.626, 23.771], [2.031, 3.028, 21.756], [7.318, 9.537, 20.161], [0.353, 4.075, 20.062], [3.782, 5.876, 23.768], [3.897, 4.456, 20.142], [9.03, 8.278, 21.76], [5.533, 0.302, 21.952], [7.353, 7.202, 17.056], [5.511, 3.401, 18.33], [5.53, 5.552, 21.953], [9.32, 3.14, 17.607], [7.28, 9.688, 22.246], [5.821, 5.726, 17.362], [2.032, 7.023, 23.34], [5.526, 8.725, 19.565], [5.894, 8.668, 17.563], [5.126, 10.333, 16.687], [9.03, 0.301, 21.957], [2.835, 3.692, 17.23], [5.532, 1.773, 23.34], [7.068, 7.058, 19.307], [9.031, 1.774, 23.341], [5.53, 7.023, 23.342], [7.279, 5.876, 23.766], [3.429, 9.334, 20.071], [4.995, 4.068, 16.346], [6.995, 7.244, 15.147], [0.282, 0.626, 23.766], [2.032, 1.775, 23.339], [4.859, 9.237, 15.121], [0.036, 7.075, 19.664], [2.277, 7.343, 19.779], [7.279, 4.439, 22.241], [0.158, 9.782, 20.021], [0.282, 4.439, 22.24], [0.735, 0.58, 17.347], [7.344, 4.366, 20.063], [1.793, 8.408, 18.192], [9.041, 3.43, 19.573], [2.034, 5.553, 21.949], [2.252, 3.847, 19.256], [3.777, 8.316, 23.711], [9.03, 3.027, 21.757], [2.439, 1.794, 16.75], [3.207, 10.485, 17.209], [7.812, 10.066, 13.213], [6.622, 3.721, 15.373], [9.117, 0.909, 17.245], [3.274, 3.336, 12.291], [4.43, 2.04, 13.527], [5.156, 0.22, 18.943], [2.086, 5.25, 14.072], [1.685, 1.846, 14.861], [5.148, 7.317, 14.144], [8.698, 4.072, 15.723], [0.448, 6.788, 17.276], [1.315, 6.711, 15.334], [0.136, 1.927, 12.728], [4.355, 1.954, 15.821], [9.456, 1.748, 15.155], [4.12, 5.254, 14.973], [1.922, 9.365, 14.816]]}, "structure_after_r2SCAN": {"cell_angstrom": [10.5, 10.5, 29.0], "elements": "Si O O O O O O O O O Si Si O Si O O O O O Si O O Si Si Si O O Si O O O O O Si Si Si Si O O O Si O Si O O Si O Si O O O O O O O Si Si O O Si O Si Si O O Si O O O O O Si Hf Hf O Hf Hf O O O Hf O Hf O O O O O O O O O O O Hf Hf O O O O O O O O O O O Hf O O O Hf O Hf Hf O Hf O O Hf O Hf Hf O O Hf O O Hf O O Hf Hf O Hf O O O Hf O Hf O O Hf O Rb O Sm O Sm O Sm O Sm Sm Sm O O O O O Rb", "tags": "010010000000111110100001100110100011110101010110101010110010011000011110111212122212222222211122112221121221121212111212122211122111212111121221111111111111111111", "positions_angstrom": [[1.001, 0.464, 6.227], [0.669, 9.038, 9.876], [0.733, 9.462, 5.601], [10.414, 1.648, 5.886], [2.586, 8.804, 11.731], [9.079, 9.995, 8.564], [3.467, 5.588, 7.44], [7.79, 6.24, 5.239], [2.524, 7.428, 5.614], [0.857, 7.606, 7.552], [3.625, 1.691, 6.691], [9.263, 5.832, 5.822], [2.205, 0.809, 11.176], [3.412, 10.248, 11.582], [6.53, 1.509, 12.36], [-0.02, 3.781, 14.516], [7.185, 6.564, 11.548], [1.061, 4.887, 7.789], [0.273, 9.904, 12.277], [0.24, 6.236, 8.182], [2.949, 3.075, 7.178], [9.174, 3.035, 7.919], [0.988, 7.881, 5.95], [7.721, 5.113, 11.16], [2.93, 4.595, 11.297], [4.939, 6.402, 5.291], [7.831, 2.153, 5.861], [0.655, 0.885, 11.598], [0.029, 6.257, 9.755], [4.55, 7.909, 7.371], [5.268, 2.091, 10.08], [6.599, 3.22, 7.919], [0.977, 0.293, 7.833], [2.572, 4.368, 8.052], [0.164, 2.178, 14.289], [0.061, 10.339, 9.085], [0.08, 5.838, 11.297], [7.423, 8.982, 10.416], [10.41, 6.859, 5.229], [5.54, 8.348, 12.205], [3.802, 6.824, 6.406], [7.877, 2.314, 10.106], [9.294, 2.764, 6.295], [7.929, 4.852, 9.572], [5.089, 1.95, 6.023], [6.348, 7.842, 10.961], [2.929, 4.342, 9.661], [7.906, 3.385, 8.896], [6.646, 3.976, 11.643], [3.947, 0.714, 7.924], [3.974, 0.256, 12.964], [9.305, 6.053, 7.446], [10.384, 1.026, 10.184], [6.349, 5.993, 7.401], [1.256, 4.794, 11.639], [6.567, 2.396, 11.061], [7.565, 9.588, 8.895], [6.233, 4.165, 5.464], [0.394, 7.288, 12.004], [6.339, 5.727, 5.794], [6.504, 0.295, 8.669], [4.998, 0.712, 9.204], [0.997, 8.686, 11.429], [2.498, 0.951, 5.779], [7.126, 8.416, 7.876], [6.422, 2.822, 6.332], [9.533, 4.225, 5.57], [9.22, 5.124, 11.821], [5.575, 7.239, 9.673], [3.49, 5.85, 12.163], [4.39, 10.157, 10.275], [5.906, 7.376, 8.106], [1.958, 10.016, 18.878], [9.126, 8.012, 19.523], [6.857, 0.763, 17.026], [9.152, 6.731, 23.204], [5.777, 5.096, 19.23], [2.148, 7.985, 21.62], [4.454, 6.681, 19.426], [2.151, 0.01, 21.815], [3.901, 9.397, 22.104], [5.65, 7.985, 21.622], [6.409, 1.407, 18.881], [0.404, 5.581, 23.628], [3.901, 2.774, 23.575], [9.151, 5.258, 21.818], [0.401, 8.021, 23.577], [5.649, 2.734, 21.618], [7.397, 2.773, 23.574], [7.4, 8.023, 23.579], [3.902, 0.334, 23.628], [2.061, 5.434, 18.489], [8.991, 8.331, 17.487], [2.345, 1.549, 18.845], [3.901, 4.146, 22.104], [0.401, 9.396, 22.106], [8.894, 5.609, 16.805], [8.364, 1.281, 19.3], [0.402, 2.773, 23.573], [7.4, 0.334, 23.633], [2.151, 2.736, 21.619], [7.42, 9.254, 20.018], [0.444, 3.776, 19.945], [3.902, 5.583, 23.631], [4.012, 4.174, 20.019], [9.15, 7.985, 21.622], [5.653, 0.01, 21.814], [7.357, 6.938, 16.873], [5.623, 3.119, 18.268], [5.65, 5.26, 21.815], [9.353, 2.842, 17.509], [7.4, 9.396, 22.108], [5.907, 5.397, 17.221], [2.152, 6.73, 23.202], [5.616, 8.45, 19.423], [5.979, 8.417, 17.432], [5.13, 10.079, 16.546], [9.15, 0.009, 21.819], [2.927, 3.409, 17.17], [5.652, 1.481, 23.202], [7.178, 6.777, 19.163], [9.151, 1.481, 23.204], [5.65, 6.731, 23.204], [7.399, 5.584, 23.628], [3.552, 9.035, 19.96], [4.933, 3.752, 16.35], [6.974, 6.892, 14.979], [0.402, 0.334, 23.629], [2.152, 1.483, 23.202], [4.825, 8.931, 15.031], [0.125, 6.777, 19.558], [2.392, 7.033, 19.656], [7.399, 4.147, 22.103], [0.24, 9.473, 19.888], [0.402, 4.146, 22.103], [0.839, 0.262, 17.245], [7.476, 4.102, 19.937], [1.896, 8.111, 18.106], [9.134, 3.118, 19.457], [2.154, 5.261, 21.812], [2.341, 3.549, 19.197], [3.897, 8.024, 23.574], [9.15, 2.735, 21.62], [2.477, 1.504, 16.678], [3.248, 10.169, 17.131], [7.844, 9.805, 13.28], [6.378, 3.242, 15.129], [9.165, 0.469, 17.175], [3.305, 3.315, 12.2], [4.757, 2.24, 13.518], [5.204, -0.06, 18.83], [2.031, 4.91, 14.022], [1.63, 1.795, 14.864], [5.034, 7.002, 13.91], [8.495, 3.752, 15.647], [0.491, 6.507, 17.13], [1.473, 6.574, 15.194], [0.15, 1.955, 12.668], [4.366, 1.618, 15.81], [9.424, 1.436, 15.04], [4.108, 4.763, 14.844], [2.001, 9.218, 14.693]]}, "notes_on_the_results": {"known_limit": "Where our DFT code holds a lanthanide's 4f shell in the core, it uses pslibrary's PAW files with an added f projector. That projector was set by agreement with VASP, so a repeat in VASP isn't wholly independent. "}, "run_times": ["melt and quench of 2 cells with the learned potential PET-MAD, 64 runs (162 atoms): 2,104 to 6,999 s each on 4 vCPUs (AMD EPYC, Intel Xeon).", "r²SCAN relaxation in our DFT code, 127 runs (162 atoms): 196 to 1,359 s each on 16 vCPUs (AMD EPYC, Intel Xeon).", "HSE06 single point in our DFT code, 4 runs (162 atoms): 490 to 1,117 s each on 16 vCPUs (AMD EPYC, Intel Xeon)."]}